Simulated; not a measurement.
{"formula": "(ClO2)SbF6", "space_group": "P2/c", "property": "Bader charges", "method": {"name": "r²SCAN+rVV10, with Bader's analysis of the density", "program": "our DFT code", "known_error": "In our tests on over 100 crystals, our DFT code's and VASP's mean charges of an element differed by 0.01 e in the median, and by about 0.3 e at most, in perchlorates, where our DFT code's match a calculation with all the electrons."}, "notes": ["A Bader charge is not an oxidation state: in a salt it's usually smaller, and in an alloy it also counts how the atoms share the space.", "Our own script averages the atoms' charges, and gives any maximum of the density on a bond between two like atoms of a non-metal or metalloid to those atoms.", "The values leave out spin–orbit coupling.", "The remaining notes are on the crystal's structure and ground state.", "In a crystal of molecules, the gap in r²SCAN+rVV10 was typically 35 to 45% narrower than by G₀W₀ in our tests."], "structure": {"cell": {"a": 7.002, "b": 5.662, "c": 10.148, "beta": 136.21}, "sites": [["Sb", "2e", 0, 0.0104, 0.25], ["Cl", "2f", 0.5, 0.6258, 0.25], ["O", "4g", 0.2987, 0.4967, 0.0793], ["F", "4g", 0.2209, 0.2395, 0.7877], ["F", "4g", 0.2306, 0.2402, 0.289], ["F", "4g", 0.2237, 0.0044, 0.5136]], "relaxed_in": "r²SCAN+rVV10", "starting_structure": "a measured one from the Crystallography Open Database"}, "values": {"mean_charges_e": {"Sb": 3.4, "Cl": 2.48, "O": -0.84, "F": -0.7}, "mean_basin_volumes_Å3": {"Sb": 8.2, "Cl": 10.1, "O": 15.3, "F": 15.0}}, "ground_state": {"method": "r²SCAN+rVV10", "program": "our DFT code", "energy_above_hull_meV_per_atom": 0, "magnetic_order": "none"}, "notes_on_the_results": {"notes": ["The remaining notes are on the crystal's structure and ground state.", "Its volume ends 6% smaller than in the measured structure from which it began. The calculation leaves out thermal and zero-point expansion."]}, "run_times": {"this_property": ["Our DFT code, r²SCAN+rVV10 single point with Bader charges (20 atoms, 128 k-points): 15 s on 16 vCPUs (AMD EPYC)."]}}